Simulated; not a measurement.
{"formula": "LiTl2SbSe4", "space_group": "I-4", "property": "effective masses", "method": {"name": "r²SCAN+rVV10 without spin–orbit coupling or phonons, as the bare bands' conductivity masses, averaged over each edge's carriers at 300 K", "program": "The DFT code and BoltzTraP2 26.3.1", "known_error": "In our tests against HSE06 with spin–orbit coupling, r²SCAN's mean masses were 8% off for the electrons of 12 semiconductors and 13% off for the holes of nine, which were mostly too light."}, "notes": ["A carrier's mass is the harmonic mean over directions.", "The distance to the next band is the least at one k-point, among the states within 0.1 eV of the edge.", "Spin–orbit coupling on its heavy atoms can change the masses markedly.", "Coordinates of k are in the reciprocal axes of the conventional cell.", "The remaining notes are on the crystal's structure and ground state.", "The gap in r²SCAN+rVV10 is typically 20 to 30% too narrow, by our tests."], "values": {"electron_mass_mₑ": 0.75, "electron_masses_by_direction_mₑ": {"in the ab plane": 0.98, "along c": 0.51}, "electron_density_of_states_mass_mₑ": 1.1, "effective_density_of_conduction_states_at_300_K_per_cm3": 2.9e+19, "conduction_bottom_at": "zone-boundary point k = (0.5, 0.5, 0.5)", "distance_to_the_next_conduction_band_eV": 1.31, "hole_mass_mₑ": 0.79, "hole_masses_by_direction_mₑ": {"in the ab plane": 0.69, "along c": 1.1}, "hole_density_of_states_mass_mₑ": 1.2, "effective_density_of_valence_states_at_300_K_per_cm3": 3.5e+19, "valence_top_at": "near k = (0, 0, 0.67)", "distance_to_the_next_valence_band_eV": 0.39}, "structure": {"cell": {"a": 7.627, "c": 8.057}, "sites": [["Li", "2a", 0, 0, 0], ["Tl", "2b", 0, 0, 0.5], ["Tl", "2c", 0, 0.5, 0.25], ["Sb", "2d", 0, 0.5, 0.75], ["Se", "8g", 0.1604, 0.271, 0.9115]], "relaxed_in": "r²SCAN+rVV10", "starting_structure": "a calculated one from the Alexandria database"}, "ground_state": {"method": "r²SCAN+rVV10", "program": "dft", "energy_above_hull_meV_per_atom": 47, "magnetic_order": "none"}, "run_times": {"this_property": ["r²SCAN+rVV10 single point with band energies, 3 runs (8 atoms, 45 k-points): from 15 s (bands at 1 k-point) to 39 s (bands at 49 k-points) on 4 vCPUs (Intel Xeon), summing to 84 s.", "r²SCAN+rVV10 single point with band energies, 4 runs (8 atoms, 45 k-points): from 17 s (bands at 238 k-points) to 36 s (bands at 320 k-points) on 16 vCPUs (Intel Xeon), summing to 98 s.", "BoltzTraP2, band interpolation and Boltzmann transport (8 atoms, 3 bands, 556 irreducible k-points): 14 s on 4 vCPUs (AMD EPYC).", "Together these used 33 vCPU-minutes."]}}